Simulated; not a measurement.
{"series": "Ir(cyclo[CH2CHCHCHCHCH])(MeCp)* (MeCp is methylcyclopentadienyl, C6H7), on the clean faces of conductors", "what_changes": "the face", "about": "These values are gathered from the members' own records, and the series may have further members that aren't given here. A pair of members is compared in the methods that have both. The methods disagree on it if two put it in opposite orders, each by more than any stated margin, and it's otherwise too close to tell if one is within that margin. Signs are counted likewise. A percentage is null where the mean size is within the margin. Agreement between methods doesn't show that they're right.", "quantities": [{"quantity": "the energy of Ir(solid) + 12 CH4(g) → Ir(cyclo[CH2CHCHCHCHCH])(MeCp)* + 17 H2(g), in eV", "methods_and_checks": ["Plane-wave PAW DFT. rev-vdW-DF2 made the structures and vibrations, from starts that learned potentials proposed, and r²SCAN+rVV10, optB88-vdW and RPBE are single points on those structures. optB88-vdW is close kin to rev-vdW-DF2, so their agreement shows little, and RPBE has no dispersion, so it binds large fragments too weakly. A star marks what is adsorbed. Each fragment is alone in its cell on a clean face, where a film that grows is crowded and rough. Energies are electronic, with no zero-point energy unless they say so. Against 9 binding energies of H, O and small molecules on Ru, Rh and Ir, derived from measurements, the mean absolute error was 0.33 eV (29% of the mean size) in rev-vdW-DF2, 0.49 (43%) in r²SCAN+rVV10, 0.33 (29%) in optB88-vdW and 0.29 (25%) in RPBE. In rev-vdW-DF2, all of them were too strong. RPBE's error is mostly that of NH₃ and two alkanes, which it binds too weakly or not at all. In rev-vdW-DF2, 7 differences between them of over 0.2 eV (0.61 on average) were 25% off, and 100% had the right sign. So rev-vdW-DF2 missed our pass mark (0.2 eV and 25%, with differences under 50% off and 85% right in sign). Trends between faces are barely tested. No measured case had a halogen, a precursor or a large ligand, or was on Mo or a compound. In all 26 whole reactions that were checked against tabulated enthalpies (of metal halides, carbonyls and RuO₄), all four methods put the way from the gaseous precursor to the film too far uphill, by a mean 1.6 to 1.9 eV a molecule (47% to 57% of the mean size). Their spread doesn't show this error, and how it's shared among the steps is unknown."], "members": [{"member": "Ir(100)", "note": "It is 0.29 eV higher in rev-vdW-DF2 in the lowest pose found with no bond past the usual limit. It has a ring that lies on the slab, and holds its Ir by only one carbon, so it's well on the way to splitting.", "rev-vdW-DF2": 8.37, "r²SCAN+rVV10": 9.26, "optB88-vdW": 8.58, "RPBE": 13.1}, {"member": "Ir(111)", "note": "It has a ring that lies on the slab, and holds its Ir by only one carbon, so it's well on the way to splitting.", "rev-vdW-DF2": 10.07, "r²SCAN+rVV10": 11.08, "optB88-vdW": 10.19, "RPBE": 14.73}, {"member": "Ir(211)", "note": "It has a ring that lies on the slab, and holds its Ir by only one carbon, so it's well on the way to splitting. It has a pose 0.35 eV lower in rev-vdW-DF2 that counts as broken, though its Ir–C distance is only 2.71 Å, so its energy depends on where a bond is taken to end. In DFT 1 of its 3 starts didn't stay whole, and the lowest of those became Ir(MeCp)* + cyclo[CH2CHCHCHCHCH]*, so this minimum may be a high and short-lived one, whose energy is no guide to how strongly the face binds it.", "rev-vdW-DF2": 8.2, "r²SCAN+rVV10": 9.1, "optB88-vdW": 8.35, "RPBE": 12.47}], "agreement": {"margin": 0.05, "all methods but RPBE": {"on_each_member's_sign": {"agree": 3, "disagree": 0}, "on_each_pair's_order": {"agree": 3, "disagree": 0}}, "all methods": {"on_each_member's_sign": {"agree": 3, "disagree": 0}, "on_each_pair's_order": {"agree": 3, "disagree": 0}}, "r²SCAN+rVV10 against rev-vdW-DF2": {"on_each_member's_sign": {"agree": 3, "disagree": 0}, "on_each_pair's_order": {"agree": 3, "disagree": 0}, "mean_difference": 0.933, "mean_absolute_difference_as_percent_of_the_mean_size": 10.5, "mean_absolute_difference_in_changes_between_members_as_percent_of_their_mean_size": 6.4}, "optB88-vdW against rev-vdW-DF2": {"on_each_member's_sign": {"agree": 3, "disagree": 0}, "on_each_pair's_order": {"agree": 3, "disagree": 0}, "mean_difference": 0.16, "mean_absolute_difference_as_percent_of_the_mean_size": 1.8, "mean_absolute_difference_in_changes_between_members_as_percent_of_their_mean_size": 4.8}, "RPBE against rev-vdW-DF2": {"on_each_member's_sign": {"agree": 3, "disagree": 0}, "on_each_pair's_order": {"agree": 3, "disagree": 0}, "mean_difference": 4.55, "mean_absolute_difference_as_percent_of_the_mean_size": 51.3, "mean_absolute_difference_in_changes_between_members_as_percent_of_their_mean_size": 24.6}}}]}